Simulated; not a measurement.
{"reaction": "[Co(H₂O)₆]³⁺ + HO₂⁻ ⇌ [Co(HO₂)(H₂O)₅]²⁺ + H₂O", "what": "Binding of HO₂⁻, to give Co(III) with 1 × peroxide, at a net charge of +2", "ligand": {"name": "peroxide", "as_a_neutral_molecule": "H₂O₂", "SMILES_without_its_movable_protons,_and_with_its_donors_numbered": "[O-:1][O-:2]"}, "about": "An equilibrium in water at 25 °C and infinite dilution, of the sort that decides what wet etches, cleans and polishes dissolve and keep in solution. A complex here has one central atom, and is given in its lowest form found, with whatever number of bound waters that has. Ions and ligands are crossed to fill series, so many of these species would really precipitate, polymerise or react further, or form too slowly to be seen, and none of that is considered.", "series": ["Binding of HO₂⁻, to give M(III) with 1 × peroxide, at a net charge of +2", "Binding of L, with a charge of −1, to give Co(III) with 1 × L, at a net charge of +2", "Binding of HO₂⁻, to give Co(III) with n × peroxide, at a net charge of +3 − n"], "method": {"solvent": "There are two models of the water, both inside a continuum. The fuller one gives each solute 12 explicit outer waters, beyond any that are bound to its centre. The other has no outer waters. The continuum has no hydrogen bonds, and hydrates small or highly charged ions too weakly, so without outer waters a reaction that neutralises charge is often too favourable by many powers of ten.", "structures": "The learned potential OrbMol-v2, with a cheap continuum and corrections from DFT, searched the number of bound waters, the donors, the protons' places, the shape and the conformation. The lowest forms were then relaxed in B3LYP-D4 by PySCF, in C-PCM water with SMD's radii, with def2-SVP on H to F, def2-TZVP on heavier atoms (less the main groups' f functions), and diffuse functions on N, chalcogens and halogens. They were ranked by their free energy in ωB97M-V, the main method, less 8 kJ/mol for each bound water, which is our estimate of its gain from outer waters. The lowest was given outer waters, as were any close second and any likely form with one or two more bound waters, which may last only among outer ones. The lowest of those was then taken, by that method and the potential's vibrations, or by DFT's own where those were in doubt. It's used in every method. The model with no outer waters uses the form from which that cluster was begun, which needn't be its own lowest. Except under its clusters, a species is described below as it is with no outer waters.", "outer_waters": "The learned potential searched about 250 arrangements of the outer waters on that form, and B3LYP-D4 relaxed the whole of the likeliest cluster in which the solute keeps its protons and ligands. Its vibrations are from one-sided differences of DFT's forces, less the potential's estimate of their anharmonic error. A solute X has the chemical potential of X(H₂O)₁₂, less that of (H₂O)₁₂ at a twelfth of the liquid's concentration. One minimum so stands for the liquid's many arrangements. Bound waters may come off as it relaxes, which leaves more than 12 outer ones, and those further ones are subtracted at water's own chemical potential. The solute's conformation isn't searched again among the waters, so it may keep an inner hydrogen bond that they would really open. A free ligand, or an ion with only water's ligands, usually has the mean of two or three independent searches. Any CCSD(T) value with outer waters is ωB97M-V's, plus what CCSD(T) changes in the reaction without them, in which each proton is for this counted as H₃O⁺ less H₂O. There is none if a species has another form among the waters.", "free_energies": "All methods share the terms for nuclear motion: a rigid rotor with B3LYP-D4's unscaled harmonic vibrations, from differences of its forces, with Grimme's free-rotor entropy for modes under about 100 cm⁻¹. Small imaginary wavenumbers, which waters' nearly free turns often give, count as real. The terms include the spin's multiplicity and the symmetry number, which for a complex and its clusters is that of its donors on the nearest ideal polyhedron, halved if it's chiral and its ligand isn't. A linear complex has the whole molecule's, if that is larger. Other forms, conformers and orbital degeneracy aren't counted. Solutes are at 1 mol/L, and water is the pure liquid.", "stand_ins": "So it searched again, with a closed-shell element standing in for the centre, for the forms of [Co(HO₂)(H₂O)₅]²⁺. DFT relaxed both results with the real element, and the second was taken if it was clearly lower or a new form.", "energies": "Final energies are single points by PySCF, in the def2-TZVPD basis with density fitting, in SMD's continuum of water at 25 °C, with SMD18's radii for Br and I and at least 2 Å for each metal. Elements past Kr have def2's scalar-relativistic core potentials, and there is no other relativity, no spin–orbit coupling and no counterpoise correction. The second continuum is C-PCM, with 1.2 times the van der Waals radii (1.32 Å for H, and at least 2.4 Å for metals) and no surface tensions. The values in a vacuum are on the same structures. There most ions with two or more negative charges don't bind their last electrons, which only the basis holds in. Open shells are unrestricted. Several fillings of the centre's open shell were tried where its levels lie close. ", "water": "With outer waters, a water molecule's chemical potential is the step from (H₂O)₁₂ to (H₂O)₁₃, by the means of about 16 searches of each. Without them, it's that of one molecule in the continuum, at 55.34 mol/L.", "properties": "Charges, spins and Wiberg's bond orders are of ωB97M-V's orbitals in SMD, in intrinsic atomic orbitals that are built on the free atoms' Hartree–Fock orbitals. The frontier levels are that calculation's too, where the lowest empty one is often a diffuse state, and the dipole is about the centre of mass.", "tests": "Of 464 species that were searched again with twice the starts, 13 came out over 14 kJ/mol lower with outer waters, which is 2.5 powers of ten in a constant, and 13 as much higher. The largest fall was 25 kJ/mol. Of 925 searches of outer waters on ions that had several, 1 ended over 25 kJ/mol above their middle one, or the lower of two. Such a stray is left out, but wouldn't be noticed in a complex with a ligand, which nearly always has only one. In 189 reactions with no outer waters, ωB97M-V/def2-QZVPPD was 2.9 kJ/mol from the main method on average (4.2% of their free energies' mean size). In 189 reactions with no outer waters, ωB97M-V by Psi4 was 0.9 kJ/mol from the main method on average (1.3% of their free energies' mean size).", "runs": "The runs below include those on rival forms, whose warnings needn't apply to the forms that are used."}, "doubts": ["Some of these results are doubtful; see the notes after them."], "results": [{"model": "with 12 outer waters", "equation": "[Co(H₂O)₆]³⁺ + HO₂⁻ ⇌ [Co(HO₂)(H₂O)₅]²⁺ + H₂O", "known_error": "Against 553 binding constants that were measured, or follow from measured constants, ωB97M-V's values with 12 outer waters were 2.5 powers of ten off on average (50% of their mean size), with a mean error of +1.8. The other methods' average misses were: PBE0-D3(BJ) 3.3, r²SCAN-D4 2.9, CCSD(T) 2.5 (on 131). Between like-charged cases that differ only in the ion or the ligand, the 2741 changes were off by 67% of their measured mean size, and 92% of the 1754 of a power of ten or more had the right sign. Within one oxidation state, the 2708 changes were off by 67% of their measured mean size, and 92% of the 1736 of a power of ten or more had the right sign. The check of ωB97M-V, whose marks were 2 powers of ten, 50% and 85%, was missed. For the 172 with a ligand that we class, like this one, as binding by two donors, the mean error was +2.3, with a standard deviation of 1.8. For the 51 with this case's charges, the mean error was +0.3, with a standard deviation of 2.1. For the 2 with this ion, the mean error was +4.0. Too few have this ligand to give an error for those.", "scatter": "Independent searches of one solute's outer waters scatter by about 6 kJ/mol, which here is a standard deviation of about 1.3 in the value.", "log₁₀ K of binding": {"ωB97M-V": 17.9, "PBE0-D3(BJ)": 22.5, "r²SCAN-D4": 7.0}, "agreement": "The 3 methods agree in sign, and span 15.5, or 87% of ωB97M-V's value. They share the structures and the model of the water, whose errors aren't in that spread."}, {"model": "with no outer waters", "equation": "[Co(H₂O)₆]³⁺ + HO₂⁻ ⇌ [Co(HO₂)(H₂O)₅]²⁺ + H₂O", "known_error": "Against 553 binding constants that were measured, or follow from measured constants, ωB97M-V's values with no outer waters were 9.3 powers of ten off on average (185% of their mean size), with a mean error of +9.3. The other methods' average misses were: PBE0-D3(BJ) 10.0, r²SCAN-D4 10.1, LC-ωPBE-D3(BJ) 10.4, CCSD(T) 9.1 (on 188). Between like-charged cases that differ only in the ion or the ligand, the 2741 changes were off by 121% of their measured mean size, and 93% of the 1754 of a power of ten or more had the right sign. Within one oxidation state, the 2708 changes were off by 120% of their measured mean size, and 93% of the 1736 of a power of ten or more had the right sign. The check of ωB97M-V, whose marks were 2 powers of ten, 50% and 85%, was missed. For the 172 with a ligand that we class, like this one, as binding by two donors, the mean error was +9.8, with a standard deviation of 4.6. For the 51 with this case's charges, the mean error was +10.5, with a standard deviation of 5.4. For the 2 with this ion, the mean error was +27.5. Too few have this ligand to give an error for those.", "log₁₀ K of binding": {"ωB97M-V": 40.1, "PBE0-D3(BJ)": 45.5, "r²SCAN-D4": 32.8, "LC-ωPBE-D3(BJ)": 42.1}, "agreement": "The 4 methods agree in sign, and span 12.7, or 32% of ωB97M-V's value. They share the structures and the model of the water, whose errors aren't in that spread.", "in_another_continuum": {"ωB97M-V in C-PCM": 56.5}}], "free_energy's_parts_kJ_per_mol": {"ωB97M-V energy in a vacuum": -1662.0, "ωB97M-V SMD solvation": 1462.1, "B3LYP-D4 nuclear motion, with spin and symmetry": -29.1, "total with no outer waters": -229.0, "ωB97M-V change to the model with outer waters": 127.0, "total with 12 outer waters": -102.0}, "species": [{"species": "[Co(H₂O)₆]³⁺", "spin": "singlet", "spins_tried": ["singlet", "quintet"], "coordination_number": 6, "shape": "octahedral", "bonds_to_the_centre": [{"donor": "H₂O", "B3LYP-D4_lengths_Å": [1.91, 1.91, 1.911, 1.911, 1.911, 1.911], "ωB97M-V_bond_orders": [0.37, 0.37, 0.37, 0.37, 0.37, 0.36]}], "ωB97M-V_charges_e": {"Co": 1.54, "H₂O, on average": 0.24}, "most_positive_proton": {"on": "O", "ωB97M-V_charge_e": 0.46, "B3LYP-D4_bond_length_Å": 0.976}, "ωB97M-V_levels_eV": {"highest filled": -13.419, "lowest empty": -1.628}, "ωB97M-V_dipole_D": 0.04, "ωB97M-V_SMD_solvation_energy_kJ_per_mol": -2060.3, "B3LYP-D4_zero_point_energy_kJ_per_mol": 414.8, "B3LYP-D4_symmetric_stretch_of_the_bonds_to_the_centre_cm⁻¹": 479, "symmetry_number": 24, "searched": {"relaxations by the learned potential": 660, "constitutions ranked by DFT": 13, "forms that DFT began to relax": 17}, "other_forms": [{"form": "[Co(H₂O)₆]³⁺", "spin": "quintet", "shape": "octahedral", "donors": {"H₂O": 6}, "free_energy_above_it_with_no_outer_waters_kJ_per_mol": {"ωB97M-V": 48.0, "PBE0-D3(BJ)": 7.3, "r²SCAN-D4": 40.2, "LC-ωPBE-D3(BJ)": 44.9}}], "its_clusters_with_outer_waters": [{"hydrogen_bonds_given_to_the_outer_waters": 12, "hydrogen_bonds_taken_from_them": 1, "ωB97M-V_charge_on_them_e": 1.0, "B3LYP-D4_bonds_to_the_centre_Å": {"H₂O": [1.903, 1.908, 1.917, 1.922, 1.932, 1.935]}, "ωB97M-V_chemical_potential_less_that_with_no_outer_waters_kJ_per_mol": -106.9}, {"hydrogen_bonds_given_to_the_outer_waters": 12, "hydrogen_bonds_taken_from_them": 2, "ωB97M-V_charge_on_them_e": 1.0, "B3LYP-D4_bonds_to_the_centre_Å": {"H₂O": [1.906, 1.911, 1.916, 1.928, 1.935, 1.939]}, "ωB97M-V_chemical_potential_less_that_with_no_outer_waters_kJ_per_mol": -105.2}, {"hydrogen_bonds_given_to_the_outer_waters": 12, "hydrogen_bonds_taken_from_them": 0, "ωB97M-V_charge_on_them_e": 1.06, "B3LYP-D4_bonds_to_the_centre_Å": {"H₂O": [1.906, 1.91, 1.916, 1.918, 1.925, 1.927]}, "ωB97M-V_chemical_potential_less_that_with_no_outer_waters_kJ_per_mol": -120.7}]}, {"species": "HO₂⁻", "spin": "singlet", "the_ligands'_movable_protons_are_on": {"O": 1}, "most_positive_proton": {"on": "O", "ωB97M-V_charge_e": 0.394, "B3LYP-D4_bond_length_Å": 0.971}, "ωB97M-V_most_negative_donor's_charge_e": -0.85, "ωB97M-V_levels_eV": {"highest filled": -8.121, "lowest empty": 1.699}, "ωB97M-V_dipole_D": 3.72, "ωB97M-V_SMD_solvation_energy_kJ_per_mol": -365.7, "B3LYP-D4_zero_point_energy_kJ_per_mol": 34.9, "symmetry_number": 1, "searched": {"relaxations by the learned potential": 88, "constitutions ranked by DFT": 1, "forms that DFT began to relax": 3}, "its_clusters_with_outer_waters": [{"hydrogen_bonds_given_to_the_outer_waters": 1, "hydrogen_bonds_taken_from_them": 5, "ωB97M-V_charge_on_them_e": -0.4, "ωB97M-V_chemical_potential_less_that_with_no_outer_waters_kJ_per_mol": -34.4}, {"hydrogen_bonds_given_to_the_outer_waters": 1, "hydrogen_bonds_taken_from_them": 5, "ωB97M-V_charge_on_them_e": -0.4, "ωB97M-V_chemical_potential_less_that_with_no_outer_waters_kJ_per_mol": -32.3}, {"hydrogen_bonds_given_to_the_outer_waters": 1, "hydrogen_bonds_taken_from_them": 4, "ωB97M-V_charge_on_them_e": -0.36, "ωB97M-V_chemical_potential_less_that_with_no_outer_waters_kJ_per_mol": -36.6}]}, {"species": "[Co(HO₂)(H₂O)₅]²⁺", "spin": "quintet", "spins_tried": ["singlet", "quintet"], "ωB97M-V_⟨S²⟩": 6.009, "coordination_number": 6, "shape": "octahedral", "opposite_each_other": ["H₂O and H₂O", "H₂O and H₂O", "H₂O and O of HO₂"], "bonds_to_the_centre": [{"donor": "O of HO₂", "B3LYP-D4_lengths_Å": [2.156], "ωB97M-V_bond_orders": [0.17]}, {"donor": "H₂O", "B3LYP-D4_lengths_Å": [2.082, 2.093, 2.096, 2.101, 2.163], "ωB97M-V_bond_orders": [0.18, 0.17, 0.17, 0.17, 0.14]}], "ωB97M-V_charges_e": {"Co": 1.44, "HO₂": 0.0, "H₂O, on average": 0.11}, "ωB97M-V_spin_on_the_centre": 2.8, "the_ligands'_movable_protons_are_on": {"O": 1}, "most_positive_proton": {"on": "O", "ωB97M-V_charge_e": 0.448, "B3LYP-D4_bond_length_Å": 0.973}, "ωB97M-V_levels_eV": {"highest filled": -10.863, "lowest empty": -1.438}, "ωB97M-V_dipole_D": 7.52, "ωB97M-V_SMD_solvation_energy_kJ_per_mol": -933.1, "B3LYP-D4_zero_point_energy_kJ_per_mol": 368.1, "symmetry_number": 4, "searched": {"relaxations by the learned potential": 1056, "constitutions ranked by DFT": 64, "forms that DFT began to relax": 22}, "other_forms": [{"form": "[Co(HO₂)(H₂O)₅]²⁺", "spin": "singlet", "shape": "octahedral", "donors": {"O of HO₂": 1, "H₂O": 5}, "the_ligands'_movable_protons_are_on": {"O": 1}, "free_energy_above_it_with_no_outer_waters_kJ_per_mol": {"ωB97M-V": 76.1, "PBE0-D3(BJ)": 97.9, "r²SCAN-D4": 12.5, "LC-ωPBE-D3(BJ)": 83.2}}], "B3LYP-D4_harmonic_wavenumbers_cm⁻¹": "22 59 84 92 95 126 131 133 140 145 158 163 174 196 217 270 311 327 337 338 348 352 375 396 405 411 488 541 572 594 601 608 798 1225 1527 1578 1581 1582 1583 1584 3075 3728 3743 3746 3747 3749 3803 3820 3821 3822 3823", "B3LYP-D4_atoms_Å": "Co 0.000 0.000 0.000; O 2.281 1.825 0.653; O 2.024 0.549 0.500; O 0.607 -1.989 -0.089; O -0.241 2.147 0.092; O -2.016 -0.403 -0.407; O 0.316 0.268 -2.060; O -0.399 -0.074 2.053; H 1.397 2.290 0.494; H 0.044 -2.612 -0.579; H 0.820 -2.425 0.753; H -0.507 2.599 -0.727; H -0.826 2.480 0.794; H -2.296 -0.310 -1.333; H -2.363 -1.261 -0.111; H 1.228 0.462 -2.330; H 0.015 -0.450 -2.641; H 0.342 0.116 2.651; H -0.818 -0.880 2.396", "its_clusters_with_outer_waters": [{"hydrogen_bonds_given_to_the_outer_waters": 10, "hydrogen_bonds_taken_from_them": 1, "ωB97M-V_charge_on_them_e": 0.66, "B3LYP-D4_bonds_to_the_centre_Å": {"O of HO₂": [2.216], "H₂O": [2.072, 2.09, 2.11, 2.127, 2.164]}, "ωB97M-V_chemical_potential_less_that_with_no_outer_waters_kJ_per_mol": -27.4}], "the_first_cluster's_B3LYP-D4_atoms_Å": "Co 0.000 0.000 0.000; O 1.874 2.089 1.043; O 1.844 0.781 0.948; O 0.556 -2.053 0.025; O -0.381 2.128 -0.089; O -1.863 -0.450 -0.835; O 0.945 0.154 -1.880; O -0.629 -0.314 1.949; H 0.985 2.390 0.618; H 0.478 -2.388 -0.898; H -0.122 -2.531 0.562; H -0.460 2.396 -1.043; H -1.193 2.463 0.385; H -2.054 -0.092 -1.743; H -2.213 -1.375 -0.826; H 0.587 0.905 -2.402; H 0.762 -0.675 -2.385; H -0.991 0.401 2.535; H -1.153 -1.140 2.049; O -3.222 -2.790 -0.650; H -4.101 -2.348 -0.734; H -3.195 -3.479 -1.331; O -2.485 0.547 -3.256; H -3.481 0.554 -3.246; H -2.233 -0.030 -3.993; O -1.411 1.769 3.460; H -1.890 2.307 2.788; H -2.061 1.594 4.158; O -3.876 0.542 0.767; H -3.786 0.125 1.639; H -3.102 0.210 0.248; O -0.511 2.347 -2.748; H -0.410 3.107 -3.341; H -1.315 1.854 -3.041; O -2.570 2.888 1.235; H -3.208 2.157 1.039; H -3.027 3.723 1.053; O -1.565 -2.846 1.577; H -1.644 -3.623 2.177; H -2.260 -2.938 0.891; O -5.172 0.411 -3.102; H -5.342 -0.129 -2.292; H -5.620 1.256 -2.942; O 2.401 -3.742 -4.000; H 2.336 -4.707 -3.920; H 2.435 -3.580 -4.957; O 0.419 -2.386 -2.707; H -0.435 -2.594 -3.114; H 1.097 -2.902 -3.211; O -5.410 -1.120 -0.807; H -5.027 -0.493 -0.147; H -6.290 -1.354 -0.476; O -1.684 -4.983 3.320; H -1.498 -5.838 2.899; H -2.551 -5.105 3.740"}], "notes_on_the_results": {"doubts": ["[Co(HO₂)(H₂O)₅]²⁺: Its HO₂ has a spin population of 1.0 in ωB97M-V, and so is largely a radical. The centre's oxidation state is only formal.", "[Co(HO₂)(H₂O)₅]²⁺: In a cluster with outer waters: Its HO₂ has a spin population of 1.0 in ωB97M-V, and so is largely a radical. The centre's oxidation state is only formal."]}, "run_times": ["a search by a learned potential (OrbMol-v2, with a cheap continuum), with single points by B3LYP-D4 in C-PCM water in PySCF, 8 runs (3 to 22 atoms): 18 to 351 s each on 8 vCPUs (AMD EPYC, Intel Xeon).", "relaxation of the likeliest forms by B3LYP-D4 in C-PCM water, in PySCF, 7 runs (19 to 22 atoms): 275 to 1,833 s each on 8 vCPUs (AMD EPYC, Intel Xeon).", "a search by a learned potential (OrbMol-v2, with a cheap continuum), with single points and forces by B3LYP-D4 in C-PCM water in PySCF, 6 runs (19 to 22 atoms): 164 to 584 s each on 8 vCPUs (AMD EPYC, Intel Xeon).", "relaxation of the likeliest forms by B3LYP-D4 in C-PCM water, in PySCF, 2 runs (3 atoms): 17 to 31 s each on 4 vCPUs (AMD EPYC).", "vibrations by B3LYP-D4 in C-PCM water, in PySCF, 2 runs (3 atoms): 5 to 7 s each on 4 vCPUs (AMD EPYC).", "def2-TZVPD single points in PySCF, in four functionals in SMD water, and in ωB97M-V also in C-PCM and a vacuum, 20 runs (3 to 22 atoms): 11 to 1,013 s each on 4 vCPUs (AMD EPYC, Intel Xeon).", "vibrations by B3LYP-D4 in C-PCM water, in PySCF, 4 runs (19 atoms): 277 to 520 s each on 16 vCPUs (AMD EPYC).", "a search of outer waters by a learned potential (OrbMol-v2, with a cheap continuum), 7 runs (39 to 55 atoms): 526 to 1,279 s each on 32 vCPUs (AMD EPYC).", "relaxation with outer waters by B3LYP-D4 in C-PCM water, in PySCF, 7 runs (39 to 55 atoms): 289 to 1,498 s each on 16 vCPUs (AMD EPYC, Intel Xeon).", "vibrations with outer waters by B3LYP-D4 in C-PCM water, in PySCF, 12 runs (39 to 55 atoms): 663 to 2,635 s each on 32 vCPUs (AMD EPYC, Intel Xeon).", "def2-TZVPD single points in PySCF, in three functionals in SMD water, 4 runs (55 atoms): 1,227 to 2,277 s each on 16 vCPUs (AMD EPYC).", "def2-TZVPD single points in PySCF, in three functionals in SMD water, 3 runs (39 atoms): 1,070 to 1,214 s each on 8 vCPUs (AMD EPYC).", "a search by a learned potential (OrbMol-v2, with a cheap continuum and a closed-shell stand-in for the centre), with single points and forces by B3LYP-D4 in C-PCM water in PySCF (19 atoms): 499 s on 8 vCPUs (AMD EPYC)."]}